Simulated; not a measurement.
{"formula": "CdZnSeS", "space_group": "R3m", "property": "surface energy and band edges", "of": {"face": "(0 1 -1 8)", "terminations": ["ZnSe, with CdS at 0.19 Å beneath it as cut", "CdS, with ZnSe at 0.19 Å beneath it as cut"]}, "method": {"name": "r²SCAN on a slab", "program": "dft"}, "notes": ["The cut breaks 2.1 Cd–S (2.53 Å), 2.1 Cd–Se (2.59 Å), 2.1 Zn–S (2.43 Å) and 2.1 Zn–Se (2.44 Å) bonds per nm², for the two new faces together.", "The slab's two sides differ, so its energy and stress are their means, and any pair of numbers is in the order of the terminations.", "The slab is bare and stoichiometric. A learned potential (PET-OMat) chose its cut.", "The remaining notes are on the crystal's structure and ground state.", "The gap in r²SCAN is typically 20 to 30% too narrow, by our tests."], "caution": "Some of these results are doubtful; see the notes after them.", "values": {"mean_surface_energy_J_per_m2": null, "ionisation_energy_eV": null, "electron_affinity_eV": null}, "structure": {"cell": {"a": 4.045, "c": 20.293}, "sites": [["Cd", "3a", 0, 0, 0], ["Zn", "3a", 0, 0, 0.4908], ["Se", "3a", 0, 0, 0.6111], ["S", "3a", 0, 0, 0.1246]], "relaxed_in": "r²SCAN", "starting_structure": "a calculated one from the Alexandria database", "slab": {"atoms": 40, "thickness_A": 20.5, "surface_cell": {"a": 4.04, "b": 11.53, "gamma": 90.0}}}, "ground_state": {"method": "r²SCAN", "program": "dft", "energy_above_hull_meV_per_atom": 86, "magnetic_order": "none"}, "notes_on_the_results": {"notes": ["As cut, the slab has an electric field inside, from a polar cut or from charge that passes between its sides, and it wasn't relaxed. Another termination of this face needn't have one. Such a field tilts a slab's levels, and makes its energy depend on its thickness. So its figures are unreliable, and none is given as a value."], "on_the_method": {"known_error": "None applies, since it gives no value."}}, "run_times": {"this_property": ["The learned potential PET-OMat, first guess at the structure, which DFT may not use (4 atoms): 16 s on 4 vCPUs (Intel Xeon).", "The learned potential PET-OMat, screening and relaxations of candidate slabs, 5 runs (at most 128 atoms): from 45 s (1 face) to 2.8 min (12 faces) on 16 vCPUs (AMD EPYC), summing to 7.0 min.", "r²SCAN relaxation in a fixed cell (28 atoms, 9 k-points, cell with vacuum, 5 steps): 82 s on 4 vCPUs (AMD EPYC 7R13).", "r²SCAN relaxation in a fixed cell, 3 runs (cell with vacuum): from 11 s (20 atoms, 8 k-points, 6 steps) to 27 s (28 atoms, 8 k-points, 7 steps) on 16 vCPUs, summing to 57 s.", "r²SCAN single point, 11 runs: from 3 s (4 atoms, 108 k-points) to 2.0 min (4 atoms, 2,254 k-points) on 4 vCPUs, summing to 7.9 min.", "r²SCAN single point, 12 runs: from 11 s (28 atoms, 15 k-points, cell with vacuum) to 3.5 min (32 atoms, 84 k-points, cell with vacuum) on 16 vCPUs, summing to 16 min.", "r²SCAN single point with band energies, 2 runs (cell with vacuum): 39 s (40 atoms, 9 k-points, bands at 20 k-points) and 73 s (28 atoms, 15 k-points, bands at 26 k-points) on 16 vCPUs.", "r²SCAN single point with band energies, 2 runs (4 atoms, bands at 1 k-point): 4 s (75 k-points) and 5 s (196 k-points) on 4 vCPUs (AMD EPYC).", "HSE06 single point (4 atoms, 196 k-points): 11 s on 16 vCPUs (AMD EPYC).", "HSE06 single point, 2 runs (cell with vacuum): 33 s (28 atoms, 4 k-points) and 37 s (20 atoms, 6 k-points) on 16 vCPUs.", "Together these used 7.8 vCPU-hours.", "These runs were for 6 cuts of its faces together."]}}